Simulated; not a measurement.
{"formula": "YIrF6", "space_group": "R-3", "property": "doping limits", "method": {"name": "r²SCAN supercells of the charged native defects, at one k-point, corrected for their size, and set against HSE06's band edges", "program": "VASP 6.6.1, with our DFT code for the band edges and the permittivity, and pydefect 0.10.1 for the correction", "known_error": "Where two crystals' limits differed by 0.75 eV or more, the one with the lower value had reached the higher measured carrier density in 26 of 26 p-type pairs, mostly against three oxides, and 36 of 47 n-type ones, and in wide gaps the limits can be too hopeful by 0.7 eV or more."}, "notes": ["The limits are from vacancies of Y, Ir and F; interstitial Y, Ir and F; the antisites F on Y, F on Ir, Y on F and Ir on F. Net charges are in brackets, with any spin. With its electrons paired, each is taken at its usual charges, or, if it has none, at growing charges of both signs, up to one that is too great for it, and beyond 4 only as far as its ions' full charges lead. Unpaired electrons are tried where one of those states has a level for them. A listed state needn't be the defect's stable one anywhere in the gap, and at a high charge may include carriers that the host traps beside it. The supercell has 48 atoms, and its images lie 9.5 Å apart. There, at one mean-value k-point, away from Γ, VASP relaxed 60 defect structures with PBEsol, and then, with r²SCAN, each defect's best at each charge that it held. A relaxation stops, often at its first step in the second functional, once it is predicted to gain under 4 meV more in the first or 8 meV in the second, and that gain is counted. One that runs out of steps may have up to 50 meV left. The size correction (after Kumagai and Oba) uses a static permittivity of 5.2 to 5.7 by axis.", "A limit is the Fermi level at which the first of these native defects costs nothing, and says nothing of whether a dopant dissolves or is shallow. The growth may be as rich in F as the element is at 0 K, and isn't limited by the hot gas.", "The remaining notes are on the crystal's structure and ground state.", "In our tests on compounds of Rh, Ir, Pd, Pt or Au with oxygen or a halogen, the gap in r²SCAN was typically 30 to 50% narrower than HSE06's, which may itself be too wide.", "With spin–orbit coupling a gap in r²SCAN is usually too narrow, so it needn't be nearer the real one than the gap without."], "values": {"host_band_gap_eV": 4.5, "p_type_limit_above_valence_band_eV": null, "n_type_limit_below_conduction_band_eV": null, "growth_for_these_limits": "the only one that competing phases leave", "are_only_lower_bounds": true}, "structure": {"cell": {"a": 5.279, "c": 14.838}, "sites": [["Y", "3a", 0, 0, 0], ["Ir", "3b", 0, 0, 0.5], ["F", "18f", 0.0193, 0.3719, 0.2474]], "relaxed_in": "r²SCAN", "starting_structure": "a calculated one from the Alexandria database"}, "ground_state": {"method": "r²SCAN", "program": "our DFT code", "energy_above_hull_meV_per_atom": 73, "magnetic_order": "none"}, "notes_on_the_results": {"notes": ["Aligned by the mean electrostatic potential, HSE06's valence-band top lies 1.02 eV below r²SCAN's, and its conduction-band bottom 0.69 eV above r²SCAN's, whose gap is 2.79 eV with the supercell's settings. These values leave out spin–orbit coupling, which narrows the ground state's gap by 0.36 eV. In compounds of Ir, HSE06's gap may err either way, and the limits with it, which we haven't checked. The chemical potentials are bounded by the crystal's competing phases, calculated in our DFT code with r²SCAN at 0 K. Any lower form of its own formula is ignored. These energies put the crystal 73 meV per atom above its competing phases of other formulas, so it is taken as level with them, which narrows the chemical potentials' range or fixes them. No growth is in equilibrium with so unstable a crystal. Its own atoms' chemical potentials are on average 0.07 eV higher than those that are used, and one element's may be many times that, which could shift a limit either way.", "p-type limit: not settled, since a calculation gave no energy for interstitial F (+) and the whole cell rearranged around interstitial Y (3+), which might pin first. The structures that did settle put it at −1.31 eV or more, counted from the valence-band top into the gap. Only with the Fermi level at that value would interstitial Ir (3+) cost nothing. This is with chemical potentials, counted from the elements at 0 K, of −11.77 eV for Y, 0.00 eV for Ir and −2.06 eV for F, in equilibrium with elemental Ir, solid YF₃ from the Materials Project and solid YIrF₇ (structure by analogy).", "In that growth, with the Fermi level at the valence-band top, the formation energies, in the order in which the donors would pin it, are 3.93 eV for interstitial Ir (3+), 1.90 eV for the F vacancy (+, spin 1), 3.93 eV for interstitial Ir (2+, spin 1/2), 4.36 eV for F on Y (2+), 5.08 eV for Ir on F (2+), 4.94 eV for Ir on F (+, spin 1/2) and 5.33 eV for F on Y (+, spin 5/2). Where a defect costs more at a greater charge, by these energies it never takes that charge with the Fermi level in the gap. For Y on F (2+) and Y on F (4+) there is only a rough estimate from PBEsol, by which each would pin the Fermi level later. Interstitial Ir (3+) has 6 F at 2.05 Å.", "n-type limit: not settled, since the whole cell rearranged around the Y vacancy (3−), the Ir vacancy (3−), one form of interstitial F (−), F on Y (3−) and F on Ir (4−), which might pin first. The structures that did settle put it at 2.06 eV or more, counted from the conduction-band bottom into the gap. With the Fermi level at that value, interstitial F (−) costs nothing. This is in the same growth. The limit depends on how stable solid YIrF₇ really is, for which only a predicted structure was used.", "In that growth, with the Fermi level at the conduction-band bottom, the formation energies, in the order in which the acceptors would pin it, are −2.06 eV for interstitial F (−), −0.66 eV for F on Y (2−, spin 1), 0.65 eV for the F vacancy (−), 3.71 eV for Ir on F (2−), 2.54 eV for F on Y (−, spin 3/2) and 4.20 eV for Ir on F (−, spin 1/2). For F on Y (4−), Y on F (2−), Y on F (4−), a lower form of Ir on F (2−), Ir on F (4−) and Ir on F (3−) there is only a rough estimate from PBEsol, by which each would pin the Fermi level later. Interstitial F (−) has 1 Y at 2.03 Å.", "The F vacancy (2+) and F on Y (4+) are left out, since each doesn't hold that charge here, and takes electrons from the valence band or from distant atoms. F on Y (3+), F on Ir (2+), F on Ir (4+), Ir on F (4+) and F on Ir (2−) are left out, since each gave no energy, so a limit may in truth lie deeper in the gap. Whether a defect holds a charge was tested only in PBEsol or r²SCAN, so a state that is left out might be held with the Fermi level between r²SCAN's band edge and HSE06's. Ir on Y wasn't calculated, being neutral at the ions' usual charges. But such an added ion may take another charge, so a limit may be too hopeful. One of the runs for each of F on Y (2+), F on Y (+, spin 5/2), Ir on F (2+), F on Y (2−, spin 1), F on Y (4−), F on Y (−, spin 3/2) and F on Ir (4−) gave no usable energy, so a cheaper form may have been missed. A hole or an electron in a wide orbital that is made of a band's own states is taken to move with that band's edge from r²SCAN to HSE06. The formation energies above include that change, which is 2.05 eV for F on Y (+, spin 5/2) and 1.02 eV for F on Y (−, spin 3/2)."]}, "run_times": {"this_property": ["Our DFT code, r²SCAN single point (8 atoms, 98 k-points): 5 s on 4 vCPUs (AMD EPYC).", "Our DFT code, HSE06 single point with band energies (8 atoms, 98 k-points, bands at 3 k-points): 31 s on 16 vCPUs (AMD EPYC).", "Our DFT code, r²SCAN single point with band energies (8 atoms, 196 k-points, bands at 4 k-points): 7 s on 4 vCPUs (AMD EPYC).", "Our DFT code, r²SCAN DFPT Γ-point phonons, permittivity and Born charges with their ground state (8 atoms, 5×5×5 k-mesh, further k-points of its own for the field's response): 17 s on 16 vCPUs (AMD EPYC).", "pydefect, finite-size charge corrections, 61 runs: 1 to 4 s each on 4 vCPUs, summing to 2.6 min.", "Its runs, timed or not, include those on the perfect crystal, and any on an element, but not those behind its hull of competing phases."]}}